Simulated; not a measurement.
{"step": "SiCl3N(CH3)2* → N(CH3)2* + SiCl3*", "face": "C54-TiSi₂(131)", "about": "Part of a network of reactions for the thermal atomic layer deposition of TiSi2 on itself. The slab was cut from the crystal at rev-vdW-DF2's lattice (a = 4.805, b = 8.267, c = 8.541 Å), and is 7.5 Å thick, with its lowest 50% of atoms held and Si and Ti outermost. In rev-vdW-DF2 its surface energy is 10% above that of the lowest face that was tried, (111), at chemical potentials midway between those of the film's equilibria with its two neighbouring solids. In rev-vdW-DF2's tests of this slab with Cl, CO and an adatom, a finer k-mesh than the energies' moved an energy of adsorption by up to 0.01 eV (0.8%), a wider cell (where the site was the same) by 0.008 eV (0.5%), and more held layers by 0.01 eV (0.7%), where the percentages are of those energies' mean size. By rev-vdW-DF2's static energies this ending would take up more Si even at the film's Si-poor limit, so a lone fragment here binds to a face that would probably be partly covered. The film is taken to be this form of the crystal, though it may grow in another, or be amorphous.", "method": "Plane-wave PAW DFT in our DFT code. rev-vdW-DF2 made the structures and vibrations, from starts that learned potentials proposed, and r²SCAN+rVV10, optB88-vdW and RPBE are single points on those structures. optB88-vdW is close kin to rev-vdW-DF2, so their agreement shows little, and RPBE has no dispersion, so it binds large fragments too weakly. A star marks what is adsorbed. Each fragment is alone in its cell on a clean face, where a film that grows is crowded and rough. Energies are electronic, with no zero-point energy unless they say so. The slab is Ti24Si48, with its lowest 36 atoms held, in a cell of 1.11 nm² by 25 Å, with a dipole correction. Its k-mesh is 2×2 shifted for structures and 3×3 shifted for energies, which are extrapolated from a Gaussian smearing of 0.2 eV. Each energy had a search for lower electronic states. rev-vdW-DF2's also tested for a magnet, and the other methods have spin only where it found one. Wavenumbers are with the slab held still, so by the reduced mass the stretch of a bond to one of its atoms is too low, by up to about half where that atom is much the lighter. Reactants and products are each at their lowest found, and apart, from runs that aren't among those timed here. For a metal complex that any cycle doses, a whole silane, H2, O2, O3 and N2O, that is only among the forms in which it lands from the gas. Free molecules and solids were relaxed in rev-vdW-DF2 too, in cells and meshes of their own, and each method has one cutoff for them and the slab. Atoms count as bonded within 1.22 times the sum of their covalent radii plus 0.1 Å, and hollows of different stacking aren't told apart.", "search": "The learned potential PET-MAD began 36 scans and 80 guesses with the bonds half made, and refined the lowest. Another learned potential climbed from 32 copies of the lowest tops. DFT tried 1 of the lowest paths, and a lower one may exist. Moves between sites and conformers are taken to be faster than the step. One calculator jumped between all these structures, which is the likely cause of any warning on its trajectory's energy.", "known_errors": ["Against 15 barriers of small molecules on Ru, Rh, Ir and NiAl, derived from measurements (three are those of functionals that match molecular beams, one of them RPBE), the mean absolute error was 0.41 eV (46% of the mean size) in rev-vdW-DF2, 0.50 (55%) in r²SCAN+rVV10, 0.35 (39%) in optB88-vdW and 0.16 (18%) in RPBE. On average rev-vdW-DF2 put the 7 from the gas 0.56 eV (77%) too low, the 5 splittings on the surface 0.29 eV (31%) too low and the 3 recombinations 0.28 eV (22%) too high. In rev-vdW-DF2, 29 differences between them of over 0.2 eV (0.87 on average) were 58% off, and 86% had the right sign. So rev-vdW-DF2 missed our pass mark (0.2 eV and 25%, with differences under 50% off and 85% right in sign). RPBE met it. Trends between faces are barely tested. No measured case had a halogen, a precursor or a large ligand, or was on Mo or a silicide.", "A random 162 steps were searched again on PET-MAD alone, about three times as hard and from another seed. In rev-vdW-DF2 its top was over 0.1 eV lower (about 14% of a typical barrier) in 24, and that much higher in 11. Only 10 of the lower ones were converged saddles that lead to the products, and those were at most 0.5 eV lower.", "As a test of the program alone, VASP made r²SCAN+rVV10 single points on the same structures for 1099 steps of smaller fragments without spin. Its barriers differed from our DFT code's by a mean 0.004 eV (0.6% of their mean size), and by at most 0.03."], "outcome": "On the lowest proposed path DFT couldn't converge this step's saddle, so the barrier is only an estimate, which may be too high or too low. The top is no stationary point: DFT relaxed it with its reacting coordinates held where PET-MAD's path was highest, and with springs on any other bond within the adsorbate that was about to part. ", "reaction_energy_eV": {"rev-vdW-DF2": -1.52, "r²SCAN+rVV10": -1.28, "optB88-vdW": -1.45, "RPBE": -1.44, "range": "0.24 eV, 17% of their mean size (0.24 eV without RPBE)", "signs": "agree"}, "in_rev-vdW-DF2": {"apart": {"SiCl3N(CH3)2*": "N to 1 Ti", "N(CH3)2*": "N to 1 Ti", "SiCl3*": "Cl to 1 Ti (×2); Si to 1 Si and 2 Ti"}, "at_the_top": {"bonds_to_the_slab_Å": {"N5–Ti(s)": [2.25]}, "own_bonds_Å": {"C1–N5": 1.48, "N5–C6": 1.48, "N5–Si10": 2.27, "Si10–Cl11": 2.05, "Si10–Cl12": 2.03, "Si10–Cl13": 2.05}, "bader_charge_e": -0.13, "bader_charges_e": {"C1": 0.27, "N5": -1.14, "C6": 0.27, "Si10": 2.53, "Cl11": -0.74, "Cl12": -0.74, "Cl13": -0.71}, "work_function_eV": {"clean": 4.38, "with_it": 3.64}, "d_band_centre_of_the_bonded_atoms_when_clean_eV": 0.95, "largest_move_of_a_slab_atom_Å": 0.16, "wavenumbers_cm-1": "206i 26 37 45 63 72 95 97 154 171 199 213 224 261 282 296 328 410 471 572 599 858 988 1072 1095 1118 1187 1378 1399 1416 1426 1437 1443 2899 2907 2955 2965 3007 3013", "structure_Å": "C1 0.00 0.00 2.87; H2 0.31 0.97 2.45; H3 0.09 0.05 3.97; H4 -1.05 -0.18 2.60; N5 0.88 -1.06 2.31; C6 2.24 -0.87 2.85; H7 2.23 -0.77 3.95; H8 2.65 0.06 2.42; H9 2.90 -1.70 2.55; Si10 0.16 -2.94 3.35; Cl11 -1.81 -3.31 2.92; Cl12 1.40 -4.48 2.94; Cl13 0.28 -2.46 5.34; Ti(s) 0.80 -1.40 0.09"}}, "notes": ["SiCl3N(CH3)2* is taken as it lands from the gas, with no full bond from its Si to the slab. A form with one may be much lower, and may be the one in which it lands on another face.", "Past the top further bonds part, to give N(CH3)2* + SiCl2* + Cl*, so the path doesn't end at the equation's products, and any backward rate follows only from detailed balance.", "In RPBE the reactant lies above the free molecule at this structure, so that method's rates here mean little."], "run_times": ["a search for a fragment's poses with the learned potential PET-MAD (85 atoms): 828 s on 16 vCPUs (Intel Xeon).", "a search for a step's saddles with the learned potential PET-MAD (85 atoms): 4,080 s on 16 vCPUs (AMD EPYC).", "rev-vdW-DF2 search for a saddle and its ends in our DFT code, with the learned potential PET-MAD choosing the steps (85 atoms): 2,602 s on 16 vCPUs (Intel Xeon).", "rev-vdW-DF2 relaxation of a slab in our DFT code (72 atoms): 31 s on 16 vCPUs (AMD EPYC).", "rev-vdW-DF2 single point on a slab in our DFT code, with a search for lower electronic states, 3 runs (72 to 85 atoms): 14 to 344 s each on 16 vCPUs (AMD EPYC, Intel Xeon).", "r²SCAN+rVV10 single point on a slab in our DFT code, with a search for lower electronic states, 2 runs (72 to 85 atoms): 104 to 232 s each on 16 vCPUs (AMD EPYC).", "optB88-vdW single point on a slab in our DFT code, with a search for lower electronic states, 2 runs (72 to 85 atoms): 31 to 58 s each on 16 vCPUs (AMD EPYC).", "RPBE single point on a slab in our DFT code, with a search for lower electronic states, 2 runs (72 to 85 atoms): 40 to 55 s each on 16 vCPUs (AMD EPYC, Intel Xeon).", "searches for saddles and their ends with a learned potential, and not DFT (85 atoms): 27 s on one shared H100.", "rev-vdW-DF2 force constants of an adsorbate by finite differences in our DFT code, 3 runs (85 atoms): 488 to 1,188 s each on 16 vCPUs (Intel Xeon)."]}